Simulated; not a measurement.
{"formula": "Mg14CoAlO16", "space_group": "Pmmm", "property": "magnetic ground state among collinear orders", "method": {"name": "r²SCAN+U (U = 2.3 eV on Co)", "program": "dft", "known_error": "On oxides and halides with a U in our tests, it told rightly whether a magnet has a net moment or is an antiferromagnet in 158 of 184, missed measured ordered moments by 0.3 μB on average, and gave an order to 10 of 11 that really have none. Its competing phases and elements may have used any of our builds. Put on one zero, their energies agreed within 0.13 meV per atom in nine of ten, but about one magnetic run in fifty ended in another state."}, "notes": ["The moments are spins alone, and a site's is that within a sphere whose radius is about 0.4 of its atom's shortest bond.", "In our tests on oxides, the gap in r²SCAN with a U missed measured ones by 0.5 eV on average, and was about as often too wide as too narrow."], "caution": "Some of these results are doubtful; see the notes after them.", "structure": {"cell": {"a": 4.193, "b": 8.397, "c": 8.416}, "sites": [["Mg", "1a", 0, 0, 0], ["Mg", "1c", 0, 0, 0.5], ["Mg", "2o", 0.5, 0.2537, 0], ["Mg", "2p", 0.5, 0.2504, 0.5], ["Mg", "2s", 0.5, 0, 0.2479], ["Mg", "2t", 0.5, 0.5, 0.2434], ["Mg", "4u", 0, 0.2522, 0.2448], ["Co", "1e", 0, 0.5, 0], ["Al", "1g", 0, 0.5, 0.5], ["O", "1b", 0.5, 0, 0], ["O", "1d", 0.5, 0, 0.5], ["O", "1f", 0.5, 0.5, 0], ["O", "1h", 0.5, 0.5, 0.5], ["O", "2m", 0, 0.2384, 0], ["O", "2n", 0, 0.2644, 0.5], ["O", "2q", 0, 0, 0.2559], ["O", "2r", 0, 0.5, 0.2811], ["O", "4v", 0.5, 0.2512, 0.2511]], "relaxed_in": "r²SCAN+U (U = 2.3 eV on Co)", "starting_structure": "a calculated one from the Materials Project"}, "values": {"magnetic_order": "antiferromagnetic", "kind_of_order_is_decided_in_this_method": true, "net_moment_μB_per_formula_unit": 0.0, "site_moments_μB": {"Co": [1.79, -1.79]}, "list_of_orders": [{"order": "the ground state's order (spins opposed in all of the Co–Co pairs at 4.19 Å, all at 8.40 Å and all at 8.42 Å)", "energy_meV_per_magnetic_atom": -5.2}, {"order": "spins opposed in all of the Co–Co pairs at 4.19 Å, none at 8.40 Å and all at 8.42 Å", "energy_meV_per_magnetic_atom": -5.1}, {"order": "spins opposed in all of the Co–Co pairs at 4.19 Å, all at 8.40 Å and none at 8.42 Å", "energy_meV_per_magnetic_atom": -5.1}, {"order": "spins opposed in all of the Co–Co pairs at 4.19 Å, none at 8.40 Å and none at 8.42 Å", "energy_meV_per_magnetic_atom": -5.1}, {"order": "parallel spins", "energy_meV_per_magnetic_atom": 0}]}, "ground_state": {"method": "r²SCAN+U", "program": "dft", "energy_above_hull_meV_per_atom": 62}, "notes_on_the_results": {"notes": ["By their coarse meshes of k-points, the list's energies can be several meV off.", "The lowest calculated mixture of competing phases rests on the fitted energy of Co, with which that metal's compounds are usually off by 0.1 eV for each of its atoms, and seldom by over 0.3. Alloys and other metal-rich compounds of Co are left out in r²SCAN+U, and one of them might lower the mixture.", "Spins are opposed in all of the Co–Co pairs at 4.19 Å. The spins form alternating (111) layers, 3.4 Å apart. The pairs that O bridges at over 140° are Co–O–Co at 4.19 Å (180°), all opposed.", "This is the lowest state found from 13 collinear starts. The list's distances and energies, per Co, are from rougher runs with fewer k-points, on the structure relaxed from parallel spins. With the full k-points, and relaxed only where that promised a gain, this state lies 5.2 meV per Co below parallel spins. Relaxing this order promised next to no gain, so its structure is the one to which the parallel start relaxed. The list leaves out further states, from 0.0 up."]}}